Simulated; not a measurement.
{"formula": "Y3ZrO6", "space_group": "R-3", "property": "band gap under pressure", "method": {"name": "r²SCAN, from cells of slightly less and more volume with the shape and atoms relaxed, at 0 K", "program": "dft", "known_error": "In our tests of r²SCAN on nine mostly stiff crystals without moments, the gap's dE/d ln V was on average 1.0 eV from the measured one and its dE/dP 7 meV per GPa, though a soft crystal's error per GPa can be many times that."}, "caution": "Some of these results are doubtful; see the notes after them.", "values": {"gap_slope_with_pressure_meV_per_GPa": -5.0, "gap_slope_with_log_volume_eV": 0.76, "least_direct_gap_slope_with_log_volume_eV": -0.19, "hydrostatic_bulk_modulus_GPa": 153}, "structure": {"cell": {"a": 9.476, "c": 11.17}, "sites": [["Y", "18f", 0.0368, 0.256, 0.2166], ["Zr", "3a", 0, 0, 0], ["Zr", "3b", 0, 0, 0.5], ["O", "18f", 0.0289, 0.2278, 0.4151], ["O", "18f", 0.032, 0.1871, 0.8849]], "relaxed_in": "r²SCAN", "starting_structure": "a calculated one from the Alexandria database"}, "ground_state": {"method": "r²SCAN", "program": "dft", "energy_above_hull_meV_per_atom": 88, "band_gap_eV": 0.19, "magnetic_order": "none"}, "notes_on_the_results": {"notes": ["With 1% less and more volume (steps of 0.01 in ln V), and the shape and atoms relaxed, the pressure changes by +1.56 and −1.49 GPa, which is a bulk modulus of 153 GPa. Each 1% of volume changes a by 0.38% and c by 0.25%.", "The r²SCAN gap changes by −7 meV when squeezed and by +8 meV when stretched, so dE/d ln V is 0.76 eV and dE/dP is −5.0 meV per GPa.", "The least direct gap changes by +2 meV when squeezed and by −2 meV when stretched, so its dE/d ln V is −0.19 eV and its dE/dP is 1.2 meV per GPa.", "A slope of under 1 eV in the volume is within the method's error, so even its sign is unsure.", "The remaining notes are on the crystal's structure and ground state.", "In r²SCAN, a gap as narrow as this crystal's is often half the real one, or less."]}, "run_times": {"this_property": ["r²SCAN relaxation in a fixed cell, 5 runs (20 atoms, 128 k-points): from 10 s (2 steps) to 20 s (6 steps) on 16 vCPUs (AMD EPYC), summing to 69 s.", "r²SCAN single point with band energies, 3 runs (20 atoms, 81 k-points, bands at 79 k-points): 11 to 12 s each on 16 vCPUs (AMD EPYC), summing to 35 s.", "Together these used 28 vCPU-minutes."]}}